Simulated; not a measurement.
{"formula": "Ga3AlP4", "space_group": "P-43m", "property": "a dopant's or impurity's charge states, levels and formation energy", "of": {"defect": "Mo on Ga's site"}, "series": ["Guests on Ga's site in Ga3AlP4 (P-43m)", "Mo on Ga's site in different crystals"], "results": {"r²SCAN": {"method": {"name": "r²SCAN supercell at one k-point, searched from several starting structures in PBEsol, corrected for its size, and set against HSE06's band edges, with the energies of the states that are stable or nearly so from a larger supercell of 96 atoms", "program": "VASP 6.6.1 for the supercells and the alignment of the band edges, and our DFT code for the host's permittivities, gap in HSE06 and competing phases, with our own scripts for the search, the relaxations and the size correction", "known_error": "As it's run here, against 33 measured levels of 4d and 5d metals on a site (21 in Si or Ge), this method was 0.18 eV off on average, or 14% of the gap (35% at worst), and mostly too high, where guessing mid-gap is 26% off. Any that it didn't find in the gap (5) count as at its edge. That passed our mark. The tests of the method as it's run here weren't blind: the calculation, and our rules for which values count, were refined after results on those cases had been seen, though nothing was fitted to them. Formation energies were checked only for 8 interstitial 3d metals in Si, and were 0.43 eV (16%) from measured ones on average, and mostly too low.", "formation_energies": "They are VASP's, all shifted by under 0.01 eV, which is our DFT code's difference from it on single points at a charge of 0, each with its own elements. That is because VASP's PAW files here are lighter."}, "values": {"host_band_gap_in_HSE06_eV": 2.29, "stable_charges": [1, 0, -1], "transition_levels": [{"charges": "+1/0", "above_valence_band_eV": 1.09, "below_conduction_band_eV": 1.2}, {"charges": "0/-1", "above_valence_band_eV": 1.69, "below_conduction_band_eV": 0.6}], "formation_energy_with_fermi_level_at_valence_band_top_eV": {"+3": 2.76, "+2": 2.15, "+1": 1.77, "0": 2.86, "-1": 4.55, "-2": 7.16, "-3": 10.1}, "formation_energy_with_fermi_level_in_mid_gap_eV": 2.86, "growth_for_these_energies": {"favours_the_defect": "most", "chemical_potentials_from_elements_at_0_K_eV": {"Mo": -0.47, "Ga": -0.1}, "in_equilibrium_with": ["solid GaP from the Materials Project", "solid MoP from the Materials Project"]}, "unpaired_electrons": {"+1": 2, "0": 1, "-1": 0}, "capture_of_a_carrier": {"charge_before": 1, "captures": "electron", "zero_phonon_line_eV": 1.2, "relaxation_energy_eV": 0.11, "mean_phonon_energy_meV": null, "huang_rhys_factor": null, "classical_barrier_to_nonradiative_capture_eV": null, "emission_peak_if_radiative_eV": 1.09, "emission_width_at_300_K_eV": 0.18}, "further_charges_may_be_stable": true}, "bader_charges": {"method": "Bader's partition of r²SCAN's density in our DFT code, on VASP's structures and spins, in units of e. They are usually much smaller than formal charges.", "by_the_cell's_charge": {"+1": {"guest": 1.09, "atom_that_it_replaces": 0.92, "nearest_neighbours": [{"element": "P", "count": 4, "mean_charge": -1.18, "in_the_perfect_crystal": -1.24}]}, "0": {"guest": 0.95, "atom_that_it_replaces": 0.92, "nearest_neighbours": [{"element": "P", "count": 4, "mean_charge": -1.21, "in_the_perfect_crystal": -1.24}]}, "−1": {"guest": 0.8, "atom_that_it_replaces": 0.92, "nearest_neighbours": [{"element": "P", "count": 4, "mean_charge": -1.25, "in_the_perfect_crystal": -1.24}]}}}, "second_code": {"method": "Our DFT code repeated the stable states in r²SCAN as single points on VASP's structures and spins, with its own PAW files and its own energies of the elements. It then searched each for a lower electronic state, with the spin free and the atoms held. The structures, the band edges, any change in a larger supercell and any hydrogen-like estimate are taken from the first calculation, so those aren't checked.", "levels_above_valence_band": {"(+1/0)": {"VASP_eV": 1.09, "dft_eV": 1.1, "difference_as_percent_of_the_gap": 0.3}, "(0/−1)": {"VASP_eV": 1.69, "dft_eV": 1.7, "difference_as_percent_of_the_gap": 0.2}}, "formation_energy_from_the_elements_in_mid_gap": {"VASP_eV": 2.49, "dft_eV": 2.5, "difference_as_percent": 0.1}, "search_by_charge": {"+1": "It found no state more than 0.05 eV lower.", "0": "It found no state more than 0.05 eV lower.", "−1": "It found no state more than 0.05 eV lower."}}, "g0w0": {"method": "Our DFT code ran G₀W₀ from r²SCAN, without spin–orbit coupling, on the host's own cell, with a k-mesh of 3×3×3, and on the defect's closed shells, with the supercell's 48 sites and one k-point. A closed shell's quasiparticle gives the level with the atoms held, and our own code corrects that for the cell's size, taking its charge as a point. VASP's energy of the relaxation that follows is added where an electron leaves, and subtracted where one arrives. A level that takes several electrons at once is the mean of its steps. These levels weren't converged in the cell's size or checked against measurements, and a d or f level can depend strongly on the functional from which G₀W₀ starts.", "host's_gap_eV": 2.5, "levels": {"(0/−1)": {"r²SCAN's_level_as_percent_of_HSE06's_gap": 74, "G₀W₀'s_level_above_its_valence_band_eV": 1.87, "as_percent_of_its_gap": 75, "steps": [{"from_charge": -1, "to_charge": 0, "G₀W₀'s_level_with_the_atoms_held_eV": 1.82, "r²SCAN's_relaxation_energy_eV": 0.07, "change_in_a_larger_supercell_eV": -0.02}]}}}}, "HSE06": {"method": {"name": "HSE06 supercell at one k-point, with the atoms relaxed from where r²SCAN left them after a search in PBEsol, and corrected for its size, with r²SCAN's changes of energy in a larger supercell of 96 atoms", "program": "Our DFT code, after the semilocal runs in VASP 6.6.1, with our own scripts for the search, the relaxations and the size correction", "known_error": "As it's run here, against 33 measured levels of 4d and 5d metals on a site (21 in Si or Ge), this method was 0.12 eV off on average, or 10% of the gap (32% at worst), and mostly too high, where guessing mid-gap is 26% off. Any that it didn't find in the gap (6) count as at its edge. That passed our mark. The tests of the method as it's run here weren't blind: the calculation, and our rules for which values count, were refined after results on those cases had been seen, though nothing was fitted to them."}, "values": {"host_band_gap_eV": 2.29, "stable_charges": [1, 0, -1], "transition_levels": [{"charges": "+1/0", "above_valence_band_eV": 1.03, "below_conduction_band_eV": 1.26}, {"charges": "0/-1", "above_valence_band_eV": 1.72, "below_conduction_band_eV": 0.57}], "capture_of_a_carrier": {"charge_before": 1, "captures": "electron", "zero_phonon_line_eV": 1.26, "relaxation_energy_eV": 0.09, "mean_phonon_energy_meV": null, "huang_rhys_factor": null, "classical_barrier_to_nonradiative_capture_eV": null, "emission_peak_if_radiative_eV": 1.17, "emission_width_at_300_K_eV": 0.16}}}, "DD-RSH-CAM": {"method": {"name": "DD-RSH-CAM supercell at one k-point, with the atoms relaxed from where r²SCAN left them after a search in PBEsol, and corrected for its size, with r²SCAN's changes of energy in a larger supercell of 96 atoms", "program": "Our DFT code, after the semilocal runs in VASP 6.6.1, with our own scripts for the search, the relaxations and the size correction", "known_error": "As it's run here, against 31 measured levels of 4d and 5d metals on a site (21 in Si or Ge), this method was 0.17 eV off on average, or 13% of the gap (32% at worst), and mostly too high, where guessing mid-gap is 25% off. Any that it didn't find in the gap (6) count as at its edge. That passed our mark. It gave no value for 2 more. The tests of the method as it's run here weren't blind: the calculation, and our rules for which values count, were refined after results on those cases had been seen, though nothing was fitted to them."}, "values": {"host_band_gap_eV": 2.37, "stable_charges": [1, 0, -1], "transition_levels": [{"charges": "+1/0", "above_valence_band_eV": 1.18, "below_conduction_band_eV": 1.2}, {"charges": "0/-1", "above_valence_band_eV": 1.81, "below_conduction_band_eV": 0.57}], "capture_of_a_carrier": {"charge_before": 1, "captures": "electron", "zero_phonon_line_eV": 1.2, "relaxation_energy_eV": 0.09, "mean_phonon_energy_meV": null, "huang_rhys_factor": null, "classical_barrier_to_nonradiative_capture_eV": null, "emission_peak_if_radiative_eV": 1.11, "emission_width_at_300_K_eV": 0.16}}}}, "agreement": "The functionals r²SCAN, HSE06 and DD-RSH-CAM agree that this defect can turn positive (a donor level) or negative (an acceptor level), and that it is stable at a charge of +1, 0 and −1. A level counts here however deep it is, and needn't dope the crystal. Further charges may be stable in r²SCAN. Of the levels that can be compared, (+1/0) differs most: r²SCAN, HSE06 and DD-RSH-CAM put it 48%, 45% and 50% of the way up their gaps, and differ by 5% of the gap. These results aren't independent: the hybrids start from r²SCAN's structures and spins, or from each other's, and try no other charge, and r²SCAN takes HSE06's band edges.", "formation_energy_from_the_elements_in_mid_gap": {"about": "The guest comes from its element at 0 K, and any atom that it replaces returns to its own, so no compound limits their chemical potentials. The Fermi level is in the middle of HSE06's gap, and each method has its own lowest charge there. The elements have r²SCAN's structures and magnetic orders in each method, but for weak moments and moves worth under 0.05 eV, and any change that r²SCAN found in a larger supercell is added in each. Unless it's noted otherwise, the r²SCAN and rev-vdW-DF2 values are VASP's, shifted by our DFT code's difference from it on single points in r²SCAN. The HSE06 value comes from the same code and supercells as its levels, with no dispersion forces. The rev-vdW-DF2 value comes from single points in VASP on r²SCAN's structures and spins, at each charge within 0.5 eV of the lowest in r²SCAN. HSE06's and rev-vdW-DF2's formation energies haven't been checked against measurements. HSE06's value rests on elemental Mo, and a hybrid is poorly suited to a metal with partly filled d bands.", "r²SCAN": {"program": "VASP, shifted towards our DFT code", "charge": 0, "energy_eV": 2.5}, "HSE06": {"program": "our DFT code", "charge": 0, "energy_eV": 2.55, "by_charge_with_fermi_level_at_valence_band_top_eV": {"+1": 1.52, "0": 2.55, "−1": 4.26}}, "rev-vdW-DF2": {"program": "VASP, shifted towards our DFT code", "charge": 0, "energy_eV": 2.65}, "agreement": {"on_the_sign": "they agree", "spread_eV": 0.15, "spread_as_percent_of_the_mean_size": 6}}, "explaining_quantities": {"about": "These are for the first supercell, and the charges that came out stable, except those whose energy is only an estimate. Each functional relaxes from the last one's structure, and stops once it's predicted to gain under 8 meV more (16 in r²SCAN, after its first step), so distances may be a few hundredths of an Å off its own minimum, or still the last one's. One k-point can split bonds that should be equal, by as much as 6% for a soft centre in a narrow gap, and so a splitting of that size doesn't show a real distortion. A guest's move off its site may be false too. Orbitals are Kohn–Sham ones at the supercell's one k-point, which misses the band edges, and count from that functional's own valence-band top with no correction for the cell's charge, so they aren't transition levels. The nearest atoms needn't all be bonded.", "host_band_edges_on_r²SCAN's_structure_with_the_mean_potentials_aligned": {"r²SCAN": {"valence_band_top_eV": 0.0, "conduction_band_bottom_eV": 1.89}, "HSE06": {"valence_band_top_eV": -0.26, "conduction_band_bottom_eV": 2.03}}, "host_static_permittivity_in_r²SCAN_principal_values": [10.9, 10.9, 10.9], "r²SCAN": {"moments_and_shares": "within VASP's atomic spheres", "nearest_atoms_of_the_replaced_atom_Å": {"P": [2.36, 2.36, 2.36, 2.36]}, "by_charge": {"+1": {"nearest_atoms_Å": {"P": [2.39, 2.39, 2.39, 2.39]}, "guest_off_its_site_Å": 0.01, "largest_move_of_a_host_atom_Å": 0.05, "the_cell's_moment_μB": 2, "moment_on_the_guest_μB": 1.59, "highest_filled_orbital": {"eV": -0.34, "percent_on_the_guest": 56}, "lowest_empty_orbital": {"eV": 1.1, "percent_on_the_guest": 73}}, "0": {"nearest_atoms_Å": {"P": [2.37, 2.37, 2.38, 2.38]}, "guest_off_its_site_Å": 0.01, "largest_move_of_a_host_atom_Å": 0.03, "the_cell's_moment_μB": 1, "moment_on_the_guest_μB": 0.81, "highest_filled_orbital": {"eV": 0.91, "percent_on_the_guest": 73}, "lowest_empty_orbital": {"eV": 1.44, "percent_on_the_guest": 78}}, "-1": {"nearest_atoms_Å": {"P": [2.35, 2.35, 2.36, 2.36]}, "guest_off_its_site_Å": 0.01, "largest_move_of_a_host_atom_Å": 0.02, "the_cell's_moment_μB": 0, "highest_filled_orbital": {"eV": 1.24, "percent_on_the_guest": 78}, "lowest_empty_orbital": {"eV": 2.07, "percent_on_the_guest": 43}}}}, "HSE06": {"moments_and_shares": "Hirshfeld's and Voronoi's, in our DFT code", "nearest_atoms_of_the_replaced_atom_Å": {"P": [2.36, 2.36, 2.36, 2.36]}, "by_charge": {"+1": {"nearest_atoms_Å": {"P": [2.37, 2.37, 2.37, 2.37]}, "guest_off_its_site_Å": 0.01, "largest_move_of_a_host_atom_Å": 0.04, "the_cell's_moment_μB": 2, "moment_on_the_guest_μB": 1.57, "highest_filled_orbital": {"eV": -0.49, "percent_on_the_guest": 26}, "lowest_empty_orbital": {"eV": 1.63, "percent_on_the_guest": 50}}, "0": {"nearest_atoms_Å": {"P": [2.36, 2.36, 2.36, 2.36]}, "guest_off_its_site_Å": 0.01, "largest_move_of_a_host_atom_Å": 0.02, "the_cell's_moment_μB": 1, "moment_on_the_guest_μB": 0.79, "highest_filled_orbital": {"eV": 0.7, "percent_on_the_guest": 53}, "lowest_empty_orbital": {"eV": 2.04, "percent_on_the_guest": 48}}, "-1": {"nearest_atoms_Å": {"P": [2.35, 2.35, 2.35, 2.35]}, "guest_off_its_site_Å": 0.02, "largest_move_of_a_host_atom_Å": 0.03, "the_cell's_moment_μB": 0, "highest_filled_orbital": {"eV": 1.11, "percent_on_the_guest": 55}, "lowest_empty_orbital": {"eV": 2.51, "percent_on_the_guest": 17}}}}, "DD-RSH-CAM": {"moments_and_shares": "Hirshfeld's and Voronoi's, in our DFT code", "nearest_atoms_of_the_replaced_atom_Å": {"P": [2.37, 2.37, 2.37, 2.37]}, "by_charge": {"+1": {"nearest_atoms_Å": {"P": [2.36, 2.36, 2.36, 2.36]}, "guest_off_its_site_Å": 0.02, "largest_move_of_a_host_atom_Å": 0.04, "the_cell's_moment_μB": 2, "moment_on_the_guest_μB": 1.62, "highest_filled_orbital": {"eV": -0.55, "percent_on_the_guest": 19}, "lowest_empty_orbital": {"eV": 1.87, "percent_on_the_guest": 34}}, "0": {"nearest_atoms_Å": {"P": [2.35, 2.35, 2.36, 2.36]}, "guest_off_its_site_Å": 0.01, "largest_move_of_a_host_atom_Å": 0.02, "the_cell's_moment_μB": 1, "moment_on_the_guest_μB": 0.82, "highest_filled_orbital": {"eV": 0.7, "percent_on_the_guest": 52}, "lowest_empty_orbital": {"eV": 2.24, "percent_on_the_guest": 45}}, "-1": {"nearest_atoms_Å": {"P": [2.34, 2.34, 2.34, 2.34]}, "guest_off_its_site_Å": 0.02, "largest_move_of_a_host_atom_Å": 0.04, "the_cell's_moment_μB": 0, "highest_filled_orbital": {"eV": 1.04, "percent_on_the_guest": 55}, "lowest_empty_orbital": {"eV": 2.65, "percent_on_the_guest": 15}}}}}, "structure": {"host": {"relaxed_in": "r²SCAN", "relaxed_by": "our DFT code", "cell": {"a": 5.459}, "sites": [["Ga", "3c", 0, 0.5, 0.5], ["Al", "1a", 0, 0, 0], ["P", "4e", 0.25, 0.25, 0.25]], "starting_structure": "an ordered model of a disordered alloy, made by putting other elements into a structure from the Materials Project or the Crystallography Open Database and relaxing it with the learned potential PET-OMat"}, "defect_in_r²SCAN": {"supercell_vectors_Å": [[-5.459, -5.459, 5.459], [-5.459, 5.459, 5.459], [-5.459, 0.0, -10.919]], "the_16_nearest_atoms_from_the_guest_by_charge_Å": {"+1": [["P", 1.39, 1.37, 1.37], ["P", -1.38, 1.37, -1.38], ["P", 1.38, -1.38, -1.38], ["P", -1.38, -1.39, 1.37], ["Al", 0.04, -2.75, 2.74], ["Al", -0.02, 2.74, 2.75], ["Al", -0.03, -2.75, -2.75], ["Al", 0.02, 2.74, -2.75], ["Ga", -2.75, 0.02, 2.75], ["Ga", -2.74, -2.76, -0.04], ["Ga", -2.76, 2.75, 0.02], ["Ga", 2.76, -0.04, 2.75], ["Ga", -2.75, -0.03, -2.76], ["Ga", 2.75, -2.76, 0.03], ["Ga", 2.77, 2.75, -0.03], ["Ga", 2.76, 0.02, -2.76]], "0": [["P", 1.38, 1.37, 1.36], ["P", -1.37, 1.37, -1.37], ["P", 1.37, -1.37, -1.37], ["P", -1.37, -1.38, 1.37], ["Al", -0.01, 2.73, 2.73], ["Al", 0.02, -2.74, 2.73], ["Al", 0.01, 2.73, -2.74], ["Al", -0.02, -2.74, -2.73], ["Ga", 2.75, -0.01, 2.73], ["Ga", -2.74, -0.01, -2.74], ["Ga", -2.74, 0.0, 2.74], ["Ga", -2.75, 2.74, 0.0], ["Ga", 2.74, -2.75, 0.0], ["Ga", -2.74, -2.75, 0.0], ["Ga", 2.75, 0.01, -2.75], ["Ga", 2.75, 2.74, -0.01]], "-1": [["P", 1.36, 1.35, 1.36], ["P", -1.36, 1.35, -1.36], ["P", 1.36, -1.37, -1.36], ["P", -1.36, -1.37, 1.36], ["Al", 0.0, 2.73, -2.72], ["Ga", 2.73, 2.72, 0.01], ["Al", 0.01, 2.73, 2.73], ["Ga", -2.73, 2.72, -0.01], ["Ga", 2.73, -0.02, -2.72], ["Al", 0.01, -2.74, -2.73], ["Ga", -2.73, 0.01, -2.73], ["Ga", -2.73, -0.02, 2.73], ["Al", 0.0, -2.74, 2.73], ["Ga", 2.74, 0.0, 2.73], ["Ga", -2.73, -2.74, 0.02], ["Ga", 2.74, -2.74, -0.02]]}}}, "notes": {"on all the methods": ["Charges from +3 to −3 were calculated, in a supercell of 48 atoms whose images lie 9.5 Å apart. There, at one mean-value k-point, away from Γ, VASP relaxed 58 defect structures with PBEsol, and then, with r²SCAN, the best at each charge that the defect held. A relaxation stops, often at its first step in the second functional, once it is predicted to gain under 4 meV more in the first or 8 meV in the second (16 after its first step), and that gain is counted. One that runs out of steps may have up to 50 meV left. The size correction (after Kumagai and Oba) uses a static permittivity of 10.9. Of the structures in PBEsol, 28 began from random distortions, at charges of +2, +1, 0, −1 and −2. Where PBEsol left other forms near the best there, the lowest few were relaxed in r²SCAN too. That stage found no clearly lower state that is counted.", "Only the nearest neighbours are listed, so longer bonds may be left out.", "Every value leaves out spin–orbit coupling, which in r²SCAN narrows the host's gap by 0.02 eV (1%).", "The host was relaxed with its symmetry kept. On a coarser k-mesh that both codes took, VASP's gap with the supercell's PAW files differs from our DFT code's in HSE06 by +0.000 eV (+0.0%), and in DD-RSH-CAM by +0.007 eV (+0.3%).", "DD-RSH-CAM's share of exact exchange comes from the electronic permittivity in r²SCAN, and wasn't made self-consistent. Fitted to the screening in the random-phase approximation on r²SCAN's bands, its inverse range is 1.25 Å⁻¹.", "The search can still miss a lower structure. In 91 settled defects of a random sample, twelve further random starting structures at each charge that they held lowered the least energy at some Fermi level by over 0.1 eV in 11, in r²SCAN's first supercell. The median of those falls was 0.4 eV (17% of the gap), and the largest 1.9 eV. Counting unstable charges too, 27 of 424 states fell by over 0.1 eV. This record's values include no such further random structures.", "To scale any error here, 0.1 eV is 4.4% of this crystal's gap in HSE06. The tests and other runs of ours that the methods' notes cite mostly used earlier builds of the programs."], "on r²SCAN": ["At a charge of −2, HSE06's search found another spin lower, by up to 0.30 eV. That may not have been run or counted in r²SCAN, so its energy there may be too high, and a level wrong or missing.", "Aligned by the mean electrostatic potential, HSE06's valence-band top lies 0.26 eV below r²SCAN's, and its conduction-band bottom 0.14 eV above r²SCAN's, whose gap is 1.89 eV with the supercell's settings. Unless it is said below, a deep level stays put while those edges move, so its depth changes by that edge's shift.", "With r²SCAN, VASP also relaxed the states that are stable or nearly so in a larger supercell, of 96 atoms whose images lie 13.4 Å apart, and corrected them likewise. That changed their energies by −0.10 eV at +1, −0.10 eV at 0 and −0.12 eV at −1. The results include those changes, while the structures and the relaxation that follows a capture are the first cell's. Any other charge takes the change of the nearest one that was repeated. Counting from the valence-band top, the first cell alone gave (+1/0) at 1.09 eV; (0/−1) at 1.71 eV.", "At a charge of +1, with two unpaired electrons and 83% of the atoms' spin on one Mo, it has 4 P at 2.39 Å, where Ga had 4 P at 2.36 Å. At a charge of 0, with one unpaired electron and 85% of the atoms' spin on one Mo, it has 4 P at 2.37 Å, where Ga had 4 P at 2.36 Å. At a charge of −1, it has 4 P at 2.36 Å, where Ga had 4 P at 2.36 Å.", "These energies put the crystal 3 meV per atom above its competing phases of other formulas, which is within the functional's error, so it is taken as level with them, which narrows the chemical potentials' range or fixes them.", "At a charge of +1 the defect can capture an electron from the conduction-band bottom, which frees 1.20 eV. The atoms then move, by 0.8 amu^½ Å in mass-weighted distance, and give 0.11 eV to phonons, so the emission peaks at 1.09 eV. Of that relaxation, 0.04 eV is the correction for the cell's size, mostly for the ions' polarisation beyond it. The motion and its forces are only those within the cell. They relax too little within the cell for the phonons' energy to be told from noise, but by a classical estimate the band is 0.18 eV wide at half its height at 300 K. As it came, that energy is 32 meV, for a Huang–Rhys factor of 3.5, which is only for information. The two states' parabolas cross 2.6 eV up, which is the classical barrier to capture without light. Any error in HSE06's gap passes into these energies. This isn't the light of a transition within Mo's own d or f shells, which wasn't calculated. With so little relaxation the barrier can't be told from noise either. In our tests of an earlier version of this method in GaN, emission peaks were 0.15 to 0.9 eV too low, or 4 to 26% of its gap.", "Where Mo has a partly filled d or f shell, its levels are less sure, since r²SCAN misplaces such a shell.", "The size correction reaches 1.5 eV in the first supercell, so the energy at a charge of +3 is less sure.", "The chemical potentials rest on energies at 0 K in r²SCAN, by our DFT code, of the elements, the host and any competing phases, each relaxed within its symmetry and searched for lower magnetic states in small cells. Those phases were picked from lists of known and predicted crystals by earlier calculations and learned potentials' estimates, so one may have been missed. Unmeasured cells that seem to be only the host with a little of the guest weren't counted.", "The formation energy depends only on the difference between the two chemical potentials, and other pairs may give the same."], "on HSE06": ["Our DFT code then relaxed the perfect cell and ten of the defect's structures in HSE06, on the same lattice. The perfect cell's atoms hardly moved. The valence-band top and the gap of 2.29 eV are HSE06's by our DFT code for the crystal's own cell, whose atoms were relaxed likewise, but on a k-mesh and with its symmetry kept. That hardly changed the gap.", "At each structure's end our DFT code searched for a lower electronic state, with the net spin free. The atoms were held in that search, so it can miss a state that is lower only once they have moved. At a charge of −2 the state that counts is that search's, with five unpaired electrons, and lies 0.30 eV below the state with three unpaired electrons from which the search began, which is part of its gain on relaxing.", "With r²SCAN, VASP also relaxed the states that are stable or nearly so in a larger supercell, of 96 atoms whose images lie 13.4 Å apart, and corrected them likewise. That changed their energies by −0.10 eV at +1, −0.10 eV at 0 and −0.12 eV at −1. HSE06 wasn't run in that cell, and its energies at those charges are given the same changes. Any other charge takes the change of the nearest one that was repeated.", "As the Fermi level rises through the gap, the defect's charge goes from +1 to 0, then −1. (+1/0) lies 1.03 eV above the valence-band top and 1.26 eV below the conduction-band bottom. (0/−1) lies 1.72 eV above the valence-band top and 0.57 eV below the conduction-band bottom.", "Counting from the valence-band top, the study from r²SCAN's energies, in the same gap, has (+1/0) at 1.09 eV; (0/−1) at 1.69 eV.", "At a charge of +1, with two unpaired electrons and 79% of the atoms' spin on one Mo, it has 4 P at 2.37 Å, where Ga had 4 P at 2.36 Å. At a charge of 0, with one unpaired electron and 79% of the atoms' spin on one Mo, it has 4 P at 2.36 Å, where Ga had 4 P at 2.36 Å. At a charge of −1, it has 4 P at 2.35 Å, where Ga had 4 P at 2.36 Å.", "The defect's own relaxation in HSE06 gained 0.02 eV at +3, 0.01 eV at +2, 0.01 eV at +1, 0.00 eV at 0, 0.01 eV at −1, 0.30 eV at −2 and 0.01 eV at −3.", "At a charge of +1 the defect can capture an electron from the conduction-band bottom, which frees 1.26 eV. The atoms then move, by 0.9 amu^½ Å in mass-weighted distance, and give 0.09 eV to phonons, so the emission peaks at 1.17 eV. Of that relaxation, 0.04 eV is the correction for the cell's size, mostly for the ions' polarisation beyond it. The motion and its forces are only those within the cell. They relax too little within the cell for the phonons' energy to be told from noise, but by a classical estimate the band is 0.16 eV wide at half its height at 300 K. As it came, that energy is 34 meV, for a Huang–Rhys factor of 2.6, which is only for information. The two states' parabolas cross 3.9 eV up, which is the classical barrier to capture without light. Any error in HSE06's gap passes into these energies. This isn't the light of a transition within Mo's own d or f shells, which wasn't calculated. With so little relaxation the barrier can't be told from noise either. This hybrid's light, as it's calculated here, wasn't checked against measurement.", "Where Mo has a partly filled d or f shell, its levels are less sure, since its starting structures and spins come from semilocal functionals, and a hybrid too can misplace such a shell."], "on DD-RSH-CAM": ["Our DFT code then relaxed the perfect cell and ten of the defect's structures in DD-RSH-CAM, on the same lattice. The perfect cell's atoms moved by up to 0.01 Å, which gained 0.01 eV, and the defect's structures were given the same moves beforehand. The valence-band top and the gap of 2.38 eV are DD-RSH-CAM's by our DFT code for the crystal's own cell, whose atoms were relaxed likewise, but on a k-mesh and with its symmetry kept. That widened the gap by 0.01 eV. DD-RSH-CAM's share of exact exchange falls from 100% at short range to 11% at long range, which is the inverse of the crystal's electronic permittivity, and is half way between at 0.4 Å.", "At each structure's end our DFT code searched for a lower electronic state, with the net spin free. The atoms were held in that search, so it can miss a state that is lower only once they have moved. At a charge of −2 the state that counts is that search's, with five unpaired electrons, and lies 0.40 eV below the state with three unpaired electrons from which the search began, which is part of its gain on relaxing.", "With r²SCAN, VASP also relaxed the states that are stable or nearly so in a larger supercell, of 96 atoms whose images lie 13.4 Å apart, and corrected them likewise. That changed their energies by −0.10 eV at +1, −0.10 eV at 0 and −0.12 eV at −1. DD-RSH-CAM wasn't run in that cell, and its energies at those charges are given the same changes. Any other charge takes the change of the nearest one that was repeated.", "As the Fermi level rises through the gap, the defect's charge goes from +1 to 0, then −1. (+1/0) lies 1.18 eV above the valence-band top and 1.20 eV below the conduction-band bottom. (0/−1) lies 1.81 eV above the valence-band top and 0.57 eV below the conduction-band bottom.", "Counting from the valence-band top, the study from r²SCAN's energies, in HSE06's gap of 2.3 eV, has (+1/0) at 1.09 eV; (0/−1) at 1.69 eV. That puts (+1/0) 1.20 eV and (0/−1) 0.60 eV below HSE06's conduction-band bottom.", "At a charge of +1, with two unpaired electrons and 81% of the atoms' spin on one Mo, it has 4 P at 2.36 Å, where Ga had 4 P at 2.37 Å. At a charge of 0, with one unpaired electron and 81% of the atoms' spin on one Mo, it has 4 P at 2.35 Å, where Ga had 4 P at 2.37 Å. At a charge of −1, it has 4 P at 2.34 Å, where Ga had 4 P at 2.37 Å.", "The defect's own relaxation in DD-RSH-CAM gained 0.04 eV at +3, 0.03 eV at +2, 0.01 eV at +1, 0.01 eV at 0, 0.01 eV at −1, 0.41 eV at −2 and 0.02 eV at −3.", "At a charge of +1 the defect can capture an electron from the conduction-band bottom, which frees 1.20 eV. The atoms then move, by 0.9 amu^½ Å in mass-weighted distance, and give 0.09 eV to phonons, so the emission peaks at 1.11 eV. Of that relaxation, 0.04 eV is the correction for the cell's size, mostly for the ions' polarisation beyond it. The motion and its forces are only those within the cell. They relax too little within the cell for the phonons' energy to be told from noise, but by a classical estimate the band is 0.16 eV wide at half its height at 300 K. As it came, that energy is 35 meV, for a Huang–Rhys factor of 2.5, which is only for information. The two states' parabolas cross 3.5 eV up, which is the classical barrier to capture without light. Any error in DD-RSH-CAM's gap passes into these energies. This isn't the light of a transition within Mo's own d or f shells, which wasn't calculated. With so little relaxation the barrier can't be told from noise either. This hybrid's light, as it's calculated here, wasn't checked against measurement.", "Where Mo has a partly filled d or f shell, its levels are less sure, since its starting structures and spins come from semilocal functionals, and a hybrid too can misplace such a shell."]}, "run_times": ["HSE06 single point, with a search for lower states, in our DFT code, 2 runs (48 atoms): 96 to 182 s each on 8 vCPUs (AMD EPYC).", "HSE06 relaxation, with a search for lower states, in our DFT code, 11 runs (48 atoms): 35 to 1,626 s each on 8 vCPUs (AMD EPYC, Intel Xeon).", "HSE06 band edges of the host in our DFT code (8 atoms): 6 s on 16 vCPUs (AMD EPYC).", "HSE06 relaxation of the host's own cell in our DFT code (8 atoms): 9 s on 8 vCPUs (AMD EPYC).", "HSE06 band edges of the host in our DFT code (8 atoms): 7 s on 8 vCPUs (AMD EPYC).", "DD-RSH-CAM single point, with a search for lower states, in our DFT code, 2 runs (48 atoms): 88 to 256 s each on 8 vCPUs (AMD EPYC).", "DD-RSH-CAM relaxation, with a search for lower states, in our DFT code, 11 runs (48 atoms): 55 to 987 s each on 8 vCPUs (AMD EPYC, Intel Xeon).", "DD-RSH-CAM band edges of the host in our DFT code (8 atoms): 7 s on 16 vCPUs (AMD EPYC).", "DD-RSH-CAM relaxation of the host's own cell in our DFT code (8 atoms): 35 s on 8 vCPUs (Intel Xeon).", "DD-RSH-CAM band edges of the host in our DFT code (8 atoms): 15 s on 8 vCPUs (AMD EPYC).", "HSE06 single point of a reference in our DFT code, 2 runs (1 to 4 atoms): 11 to 23 s each on 8 vCPUs (AMD EPYC).", "r²SCAN single point, with a search for lower states, in our DFT code, 4 runs (48 atoms): 29 to 86 s each on 8 vCPUs (AMD EPYC).", "r²SCAN single point of a reference in our DFT code, 2 runs (1 to 4 atoms): 4 s each on 8 vCPUs (AMD EPYC).", "G₀W₀ of the host in our DFT code (8 atoms): 7 s on 16 vCPUs (AMD EPYC).", "G₀W₀ of a doped supercell in our DFT code (48 atoms): 44 s on 16 vCPUs (Intel Xeon)."]}